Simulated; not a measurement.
{"formula": "LaYSb", "space_group": "I4/mmm", "property": "plasma frequency and Fermi velocity", "method": {"name": "r²SCAN+rVV10", "program": "The DFT code and BoltzTraP2 26.3.1", "known_error": "In our tests on 28 metals, its plasma frequencies missed the measured ones by 13% in the median and were mostly too high, most of all in the magnets Fe and FeSn, at 1.7 and 2.6 times the measured."}, "notes": ["BoltzTraP2 interpolated the bands from 1826 irreducible k-points. The sums over the Fermi surface are at 300 K, without spin–orbit coupling. The plasma frequency is Drude's, unscreened. All electrons are taken to have one mean free path λ, which isn't calculated. Correlations that make electrons heavier are left out.", "These are the figures of the magnetic order that is given, and can change much with that order."], "caution": "The crystal's structure or ground state is in some doubt; see the notes after the results.", "values": {"plasma_frequency_eV": 3.39, "rms_fermi_velocity_1e5_m_per_s": 4.2, "resistivity_times_mean_free_path_1e-16_ohm_m2": 19.7, "lowest_plasma_frequency_eV": 2.01, "highest_plasma_frequency_eV": 3.91, "resistivity_times_mean_free_path_along_best_axis_1e-16_ohm_m2": 15.6, "resistivity_times_mean_free_path_along_worst_axis_1e-16_ohm_m2": 41.5, "spin_polarisation_of_current_percent": 6}, "structure": {"cell": {"a": 4.452, "c": 17.725}, "sites": [["La", "4c", 0, 0.5, 0], ["Y", "4e", 0, 0, 0.1806], ["Sb", "4e", 0, 0, 0.355]], "relaxed_in": "r²SCAN+rVV10", "starting_structure": "a calculated one from the Alexandria database"}, "ground_state": {"method": "r²SCAN+rVV10", "program": "dft", "energy_above_hull_meV_per_atom": 23, "magnetic_order": "ferromagnetic", "kind_of_order_is_decided_in_this_method": false}, "notes_on_the_results": {"notes": ["The plasma frequency is 3.91 eV in the ab plane and 2.01 along c, with a root mean square of 3.39.", "The resistivity times λ is 15.6 × 10⁻¹⁶ Ω m² in the ab plane and 41.5 along c, with a harmonic mean of 19.7.", "The mean plasma frequency is 2.47 eV for the majority spin and 2.33 eV for the minority spin, which add in squares. In these sums the two spins have 0.37 and 0.36 states per eV and atom, with root-mean-square velocities of 4.32 and 4.08 × 10⁵ m/s. With one relaxation time, the current's spin polarisation is 6%, in favour of the majority spin.", "The remaining notes are on the crystal's structure and ground state.", "Another structure of this formula, one built by analogy with a form of LaScSb, in space group I4/mmm too but with its atoms arranged differently, lies 21 meV per atom below the crystal.", "The magnetic order is undecided, since the lowest states are too close to rank with confidence. DFT often gives a metal weak moments that the real one lacks, so this one's may not be real."]}, "run_times": {"this_property": ["r²SCAN+rVV10 single point with band energies, 10 runs (6 atoms, 512 k-points, spin-polarised): from 10 s (bands at 60 k-points) to 65 s (bands at 320 k-points) on 16 vCPUs, summing to 5.1 min.", "BoltzTraP2, band interpolation and Boltzmann transport, 5 runs (6 atoms): from 4 s (12 bands, 60 irreducible k-points) to 20 s (12 bands, 1,826 irreducible k-points) on 4 vCPUs (AMD EPYC), summing to 42 s.", "Together these used 84 vCPU-minutes."]}}